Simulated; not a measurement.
{"formula": "YPt4Ga", "space_group": "Cmcm", "property": "electric field gradients and quadrupole couplings", "method": {"name": "r²SCAN", "program": "dft", "known_error": "These runs use's own PAW data, which differ from the ground state's."}, "notes": ["The gradients are for atoms at rest. Vzz is the tensor's principal value of largest size. A coupling is the size of eQVzz/h, for the isotope's tabulated quadrupole moment Q (Stone, IAEA, INDC(NDS)-0833, 2021). A site's number counts its element's sites in the structure's order.", "Spin–orbit coupling is left out, which can move the gradients at and beside Pt. In our tests it moved some heavy elements' by next to nothing, and Bi's in Bi₂Se₃ by over half."], "caution": "Some of these results are doubtful; see the notes after them.", "structure": {"cell": {"a": 3.895, "b": 15.788, "c": 6.71}, "sites": [["Y", "4c", 0, 0.3989, 0.25], ["Pt", "4a", 0, 0, 0], ["Pt", "4c", 0, 0.5763, 0.25], ["Pt", "8f", 0, 0.1753, 0.0444], ["Ga", "4c", 0, 0.7362, 0.25]], "relaxed_in": "r²SCAN", "starting_structure": "a calculated one from the Alexandria database"}, "values": {"sites": {"Y": {"Vzz_1e21_V_per_m2": -2.3, "asymmetry": 0.43}, "Pt1": {"Vzz_1e21_V_per_m2": 17.7, "asymmetry": 0.53, "Vzz_axis": "at 68° to its shortest bond (to Pt)"}, "Pt2": {"Vzz_1e21_V_per_m2": 7.2, "asymmetry": 0.76, "Vzz_axis": "along b (along its bonds to Ga and Y)"}, "Pt3": {"Vzz_1e21_V_per_m2": -4.54, "asymmetry": 0.66, "Vzz_axis": "at 28° to its shortest bond (to Ga)"}, "Ga": {"Vzz_1e21_V_per_m2": 4.59, "asymmetry": 0.94, "isotope": "69Ga", "quadrupole_coupling_size_MHz": 19.0, "highest_NQR_line_MHz": 10.8}}}, "ground_state": {"method": "r²SCAN", "program": "dft", "energy_above_hull_meV_per_atom": 64, "magnetic_order": "none"}, "notes_on_the_results": {"notes": ["By Löwdin's projections in the DFT code, Pt1's d orbitals hold 9.01 electrons, and dxy + dx²−y² − (dxz + dyz)/2 − dz² is −0.07, with z along the axis of Vzz; Pt2's d orbitals hold 8.99 electrons, and dxy + dx²−y² − (dxz + dyz)/2 − dz² is +0.02, with z along the axis of Vzz; Pt3's d orbitals hold 9.05 electrons, and dxy + dx²−y² − (dxz + dyz)/2 − dz² is +0.06, with z along the axis of Vzz. These counts move charge from anions to cations, so they compare only between sites with like neighbours, and to about 0.03 electron. A positive imbalance makes Vzz more positive, but uneven p orbitals, which aren't counted, often outweigh it.", "The gradient at Pt1, Pt2 and Pt3 is what is left of large parts that cancel.", "At Y and Ga, a coarser mesh of k-points may change the gradient by up to a quarter, or by 0.04 × 10²¹ V/m² where it is small.", "We haven't compared a gradient at Pt1, Pt2 and Pt3 with measurement, so the known error doesn't cover it.", "Where the asymmetry is near 1, Vzz's sign and axis say little."]}, "run_times": {"this_property": ["r²SCAN single point with electric field gradients (12 atoms, 960 k-points): 2.9 min on 4 vCPUs (Intel Xeon).", "r²SCAN single point with electric field gradients on a coarser k-mesh as a check (12 atoms, 480 k-points): 66 s on 4 vCPUs (Intel Xeon).", "r²SCAN single point (12 atoms, 480 k-points): 30 s on 16 vCPUs (Intel Xeon).", "Together these used 24 vCPU-minutes."]}}